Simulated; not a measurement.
{"formula": "Na2LiNpI6", "space_group": "R3", "property": "refractive index and optical absorption", "method": {"name": "r²SCAN+rVV10 by independent particles, moved to HSE06's gap, without excitons, local fields, phonons or spin–orbit coupling", "program": "dft", "known_error": "We have no test on magnets, and in our tests on 54 other crystals with direct gaps over 1.2 eV, it missed the refractive index measured below the gap by 3% on average."}, "notes": ["In a magnet one shift for all transitions is crude, and those within an ion's own shell, which colour many such crystals, are missing. With Np, spin–orbit coupling could lower the edge by anything from almost nothing to about 1.2 eV, and no value from this spectrum is corrected for that. If p, d or f levels of Np and I form a band edge, spin–orbit coupling mixes them, which can brighten a weak or forbidden transition, though not one that parity forbids, and can shrink the spread between polarisations. r²SCAN+rVV10 misplaces the f levels of Np, so the transitions from or to them are unreliable.", "Spin–orbit coupling, which is left out, splits a partly filled f shell, and may change the gap and this spectrum markedly.", "The onsets share the error of HSE06's gap. We have no test on such magnets, and in our tests on four magnetic dioxides of actinides HSE06 missed the measured gap by 0.3 eV on average.", "The remaining notes are on the crystal's structure and ground state.", "A partly filled 5f shell has several states in r²SCAN, and a calculation can end in one that is up to 0.1 eV per atom above the lowest, with another gap and another ranking of the magnetic orders.", "The ground state's moments on neptunium are the spins alone, without the orbital moments that spin–orbit coupling brings. The real moments on neptunium, and their order, may be quite different, or they may vanish.", "r²SCAN puts the filled 5f levels of neptunium too high and the empty ones too low, so the real gap may be much wider than r²SCAN's, as it was by 1.5 to 2 eV in our tests of three dioxides.", "r²SCAN+rVV10 can choose the wrong magnetic order, or give one to a crystal that really has none."], "caution": "The crystal's structure or ground state is in some doubt; see the notes after the results.", "structure": {"cell": {"a": 7.741, "c": 21.422}, "sites": [["Na", "3a", 0, 0, 0], ["Na", "3a", 0, 0, 0.497], ["Li", "3a", 0, 0, 0.1896], ["Np", "3a", 0, 0, 0.6838], ["I", "9b", 0.0221, 0.6844, 0.261], ["I", "9b", 0.0314, 0.345, 0.7657]], "relaxed_in": "r²SCAN+rVV10", "starting_structure": "a calculated one from the Alexandria database"}, "values": {"refractive_index_at_long_wavelengths": 1.89, "electronic_permittivity": 3.57, "refractive_index_at_589_nm": 1.94, "refractive_index_at_589_nm_by_polarisation": {"across c": 1.93, "along c": 1.96}, "birefringence_at_long_wavelengths": 0.026, "birefringence_at_589_nm": 0.034, "abbe_number": 27, "onset_of_direct_absorption_at_1_per_μm_eV": 4.47, "onset_above_band_gap_eV": 1.0, "onset_of_direct_absorption_at_10_per_μm_eV": 4.59, "direct_absorption_at_589_nm_per_μm": 0, "efficiency_of_an_ideal_solar_cell_0.5_μm_thick_by_direct_absorption_percent": 0.4}, "ground_state": {"method": "r²SCAN+rVV10", "program": "dft", "energy_above_hull_meV_per_atom": 37, "magnetic_order": "ferromagnetic", "kind_of_order_is_decided_in_this_method": false}, "notes_on_the_results": {"notes": ["Every transition is moved up by 1.68 eV, which makes the least direct gap 3.52 eV, as in HSE06. The band gap in HSE06 is 3.47 eV, and without phonons nothing is absorbed between the two.", "The transition across r²SCAN+rVV10's least direct gap, at Γ, is forbidden or nearly so: its Kane energy 2|p|²/m is under 0.01 eV. The first transition at that point whose mean Kane energy is 1 eV or more lies 1.37 eV higher.", "Direct absorption that is under 1 per μm, but can still matter in a thick piece, begins at the least direct gap of 3.52 eV.", "Some polarisation reaches 1 per μm at 3.65 eV, and each has done so by 3.82 eV. But they don't all reach it at once until 4.56 eV. By axis, it is first reached at 3.82 eV across c and 3.65 eV along c.", "Up to 11 eV, the mean ε₂, smoothed by 0.1 eV, has peaks of 1.9 at 4.8 eV, 4.7 at 6.7 eV and 6.6 at 8.9 eV.", "The remaining notes are on the crystal's structure and ground state.", "The magnetic order is undecided, since the lowest states are too close to rank with confidence. The spins lie 7.7 Å or more apart and hardly couple, so they would be paramagnetic at all but the lowest temperatures."]}, "run_times": {"this_property": ["HSE06 single point with band energies, 2 runs (10 atoms, 25 k-points, bands at 3 k-points, spin-polarised): 7.4 to 7.8 min each on 16 vCPUs (Intel Xeon).", "PBEsol+U single point, 2 runs (10 atoms, 2×2×2 k-mesh, spin-polarised): 15 to 40 s each on 4 vCPUs (Intel Xeon).", "PBEsol+U search for the lowest filling of the orbitals (10 atoms, 2×2×2 k-mesh, spin-polarised, light settings): 62 s on 4 vCPUs (Intel Xeon).", "r²SCAN+rVV10 single point with independent-particle optics, 2 runs (10 atoms, 128 k-points, spin-polarised): 2.1 min (1 k-point for the optics, 34 empty bands) and 8.1 min (75 empty bands, k·p interpolation between the k-points) on 16 vCPUs (Intel Xeon).", "Together these used 6.9 vCPU-hours."]}}